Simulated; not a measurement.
{"formula": "CsInBiH", "space_group": "P3m1", "property": "spin–orbit splittings at the band edges", "method": {"name": "r²SCAN with spin–orbit coupling", "program": "dft", "known_error": "In our tests on 11 semiconductors with no atom heavier than tellurium, r²SCAN's split-off energies were typically 5% under the measured ones (in Carrier and Wei, arXiv:cond-mat/0403409), while its gaps are usually too narrow, and its spin splittings have had only one test against measurement (Sakano et al., arXiv:1205.3005)."}, "notes": ["The bands, and so the gap, were made self-consistent with spin–orbit coupling, with no atom moved.", "The remaining notes are on the crystal's structure and ground state.", "Without spin–orbit coupling, the gap in r²SCAN+rVV10 of a compound of Pb, Bi or Po can be far wider than the real one, as it is in PbTe and Bi₂Te₃.", "With spin–orbit coupling a gap in r²SCAN+rVV10 is usually too narrow, so it needn't be nearer the real one than the gap without."], "structure": {"cell": {"a": 4.784, "c": 6.573}, "sites": [["Cs", "1a", 0, 0, 0], ["In", "1b", "1/3", "2/3", 0.4204], ["Bi", "1c", "2/3", "1/3", 0.5739], ["H", "1b", "1/3", "2/3", 0.1432]], "relaxed_in": "r²SCAN+rVV10", "starting_structure": "a calculated one from the Alexandria database"}, "values": {"r²SCAN_gap_without_the_coupling_eV": 0.3, "r²SCAN_gap_with_the_coupling_eV": 0.0}, "ground_state": {"method": "r²SCAN+rVV10", "program": "dft", "energy_above_hull_meV_per_atom": 0, "magnetic_order": "none"}, "notes_on_the_results": {"notes": ["With the coupling any gap is under 0.05 eV in this functional, so there are no band edges to tell of."]}, "run_times": {"this_property": ["r²SCAN single point, 2 runs (4 atoms): 8 s (100 k-points) and 14 s (384 k-points) on 4 vCPUs (Intel Xeon).", "r²SCAN single point with band energies, 3 runs (4 atoms, 240 k-points): from 9 s (bands at 15 k-points) to 23 s (bands at 117 k-points) on 4 vCPUs (Intel Xeon), summing to 42 s.", "r²SCAN+SOC single point with band energies (4 atoms, 144 k-points, with a search for the band edges over many further k-points): 11 s on 16 vCPUs (Intel Xeon).", "Together these used 7.2 vCPU-minutes."]}}